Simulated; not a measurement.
{"title": "Sn in place of Si, by its depth in H-covered Si(111)", "sort": "surface segregation", "process": "epitaxy on Si from the vapour, or its doping, pretreatment or contamination", "equation": "Sn (deep) + Si (shallow) → Sn (shallow) + Si (deep)", "surface": "H-covered Si(111): unreconstructed. Each dangling bond bears H.", "series": [{"series": "surface segregation, as the dopant changes (crystal: Si; face: (111); cover: H)", "what_changes": "the dopant", "here": "Sn"}, {"series": "surface segregation, as the face changes (dopant: Sn; crystal: Si; cover: H)", "what_changes": "the face", "here": "(111)"}, {"series": "surface segregation, as the crystal changes (dopant: Sn; face: (111); cover: H)", "what_changes": "the crystal", "here": "Si"}], "method": {"slab": "The slab has 12 atomic layers, and was built at the bulk's r²SCAN+rVV10 lattice constants. Its lowest two layers are held, as is the underside's ending of H. The top's reconstruction and cover were chosen, and weren't tested against others. The dopant was relaxed from the lattice's sites. No other form, such as an interstitial, was searched for. For this record DFT relaxed all but the 27 held atoms of the slab's 126 (SnSi₁₀₇H₁₈), in a periodic cell of 11.53 by 11.53 Å at 120° (1.15 nm²) that is 32.5 Å high.", "dft": "Plane-wave PAW DFT in our DFT code, with a cutoff of 510 eV (around which the plane waves fade out), a 2×2 mesh of k-points shifted from Γ by 0.5 and 0.5 of a step, Gaussian smearing of 0.02 eV and a dipole correction. Structures were converged on r²SCAN+rVV10's own forces, to 0.03 eV/Å unless a doubt says otherwise, by our optimiser, in which a learned potential only chooses the next point. Each energy is then a single point with a search for lower electronic states, magnetic ones included. The values in HSE06-D3(BJ), rev-vdW-DF2 and RPBE are such single points on r²SCAN+rVV10's structures, and not those methods' own minima or saddles. RPBE has no dispersion term, so can put a state that dispersion binds, as it does a large adsorbed molecule, far too high.", "search": "Each slab was relaxed by DFT from the built lattice, with no search for rebuilt forms, so a lower form may exist."}, "known_errors": ["This sort of step missed our check against measurements. Against 6 measured segregation enthalpies on Si(001) and Ge(001), r²SCAN+rVV10 was off by 0.29 eV on average (53% of their mean size), and too low in 4. On the same structures the error was 0.30 eV (53%) in HSE06-D3(BJ), 0.26 eV (47%) in rev-vdW-DF2, 0.28 eV (51%) in RPBE. Of 9 differences over 0.3 eV between those cases, r²SCAN+rVV10 had the right sign in 8, and was off by 0.39 eV (72%) on average. The references are all one laboratory's, from growth that may not have reached equilibrium, and no compound was checked.", "On our structures, mostly of non-metals, VASP's single points repeated 133 of r²SCAN+rVV10's barriers to 0.008 eV on average (1% of their mean size), and 159 reaction energies to 0.012 eV (1%). A finer k-mesh moved such values by under 0.01 eV on average (under 1%), and by 0.17 eV at most.", "Segregation energies can depend more on the k-mesh than that average, where the dopant gives a carrier. A dopant can also give its carrier to the surface's own states, and its energy then needn't have levelled off by the deep reference's layer.", "Energies are electronic ones, extrapolated to no smearing, with no zero-point, thermal or entropy terms and no spin–orbit coupling. They hold for this slab and coverage, and the slab's size wasn't varied for this case."], "values": [{"quantity": "segregation energy to the top atomic layer", "definition": "The neutral slab's energy with the Sn atom there, less that with it in the eighth atomic layer, so it's negative where the shallower site is favoured. There is one Sn atom to 115 Å² of the face, so neither state is the dilute bulk's. In a covered site the Sn atom starts bonded to that site's H.", "eV": {"r²SCAN+rVV10": 0.11, "HSE06-D3(BJ)": 0.13, "rev-vdW-DF2": 0.09, "RPBE": 0.09}, "agreement": "The slab's 3 methods with dispersion agree on the sign, and span 0.04 eV, or 36% of r²SCAN+rVV10's value. RPBE, without dispersion, has the same sign as r²SCAN+rVV10."}, {"quantity": "segregation energy to the second atomic layer", "definition": "As for the value before, at this site.", "eV": {"r²SCAN+rVV10": -0.04, "HSE06-D3(BJ)": 0.0, "rev-vdW-DF2": -0.05, "RPBE": -0.04}, "agreement": "The slab's 3 methods with dispersion span 0.05 eV. RPBE, without dispersion, has the same sign as r²SCAN+rVV10."}, {"quantity": "segregation energy to the third atomic layer", "definition": "As for the value before, at this site.", "eV": {"r²SCAN+rVV10": -0.09, "HSE06-D3(BJ)": -0.08, "rev-vdW-DF2": -0.09, "RPBE": -0.09}, "agreement": "The slab's 3 methods with dispersion agree on the sign, and span 0.01 eV. RPBE, without dispersion, has the same sign as r²SCAN+rVV10."}, {"quantity": "segregation energy to the fourth atomic layer", "definition": "As for the value before, at this site.", "eV": {"r²SCAN+rVV10": -0.02, "HSE06-D3(BJ)": -0.01, "rev-vdW-DF2": -0.02, "RPBE": -0.02}, "agreement": "The slab's 3 methods with dispersion agree on the sign, and span 0.01 eV."}], "states": {"about": "All of these are r²SCAN+rVV10's, unless a key names another method. An atom's number is its place in the cell, and a bonded neighbour is any atom within about 1.3 times the sum of the covalent radii, which at a saddle can be a mere contact. Bader's charges are left out where their basins were doubtful, and on a slab with covalent bonds between like atoms, where their signs can mislead. Löwdin's are on another scale, and are too positive by the electrons that their orbitals miss, as their mean shows. A slab's gap and edges are those of the whole thin slab at its k-points, surface states and underside included, so they aren't the material's own. Those points omit Γ, so they can overstate even the slab's gap, and serve only to compare states. The dipole is the whole cell's, and is positive where its positive end is on top.", "each": [{"state": "Sn in the top atomic layer", "formula": "SnSi₁₀₇H₁₈", "forms_relaxed_by_dft": 1, "bonded_neighbours_Å": {"Sn5": "H125 1.72, Si14 2.53, Si18 2.53, Si17 2.53"}, "loewdin_charges_e": {"Sn5": 0.28, "mean of all atoms": 0.04}, "gap_eV": {"r²SCAN+rVV10": 1.07, "HSE06-D3(BJ)": 1.48}, "band_edges_from_the_vacuum_eV": {"r²SCAN+rVV10": {"highest_filled": -4.94, "lowest_empty": -3.87}, "HSE06-D3(BJ)": {"highest_filled": -5.16, "lowest_empty": -3.68}}, "dipole_e_Å": -0.02, "positions_Å": "Sn5 1.93 5.55 24.16; Si14 1.93 3.21 23.18; Si17 -0.09 6.71 23.18; Si18 3.95 6.71 23.18; H125 1.93 5.55 25.87"}, {"state": "Sn in the second atomic layer", "formula": "SnSi₁₀₇H₁₈", "forms_relaxed_by_dft": 1, "bonded_neighbours_Å": {"Sn14": "Si1 2.52, Si5 2.52, Si2 2.52, Si23 2.58"}, "loewdin_charges_e": {"Sn14": 0.16, "mean of all atoms": 0.04}, "gap_eV": {"r²SCAN+rVV10": 1.08, "HSE06-D3(BJ)": 1.49}, "band_edges_from_the_vacuum_eV": {"r²SCAN+rVV10": {"highest_filled": -4.92, "lowest_empty": -3.84}, "HSE06-D3(BJ)": {"highest_filled": -5.14, "lowest_empty": -3.65}}, "dipole_e_Å": 0.0, "positions_Å": "Si1 -0.17 2.12 24.07; Si2 4.03 2.11 24.07; Si5 1.93 5.75 24.07; Sn14 1.93 3.32 23.38; Si23 1.93 3.33 20.80"}, {"state": "Sn in the third atomic layer", "formula": "SnSi₁₀₇H₁₈", "forms_relaxed_by_dft": 1, "bonded_neighbours_Å": {"Sn23": "Si28 2.53, Si32 2.53, Si31 2.53, Si14 2.57"}, "loewdin_charges_e": {"Sn23": 0.16, "mean of all atoms": 0.04}, "gap_eV": {"r²SCAN+rVV10": 1.06, "HSE06-D3(BJ)": 1.47}, "band_edges_from_the_vacuum_eV": {"r²SCAN+rVV10": {"highest_filled": -4.9, "lowest_empty": -3.83}, "HSE06-D3(BJ)": {"highest_filled": -5.11, "lowest_empty": -3.65}}, "dipole_e_Å": 0.0, "positions_Å": "Si14 1.93 3.33 23.53; Sn23 1.92 3.33 20.96; Si28 1.93 0.98 20.01; Si31 -0.11 4.50 20.01; Si32 3.96 4.50 20.01"}, {"state": "Sn in the fourth atomic layer", "formula": "SnSi₁₀₇H₁₈", "forms_relaxed_by_dft": 1, "bonded_neighbours_Å": {"Sn31": "Si22 2.52, Si26 2.52, Si23 2.52, Si40 2.53"}, "loewdin_charges_e": {"Sn31": 0.17, "mean of all atoms": 0.04}, "gap_eV": {"r²SCAN+rVV10": 1.06, "HSE06-D3(BJ)": 1.47}, "band_edges_from_the_vacuum_eV": {"r²SCAN+rVV10": {"highest_filled": -4.9, "lowest_empty": -3.84}, "HSE06-D3(BJ)": {"highest_filled": -5.12, "lowest_empty": -3.65}}, "dipole_e_Å": 0.0, "positions_Å": "Si22 -2.05 3.25 20.93; Si23 2.06 3.25 20.93; Si26 0.00 6.81 20.93; Sn31 0.00 4.44 20.07; Si40 0.00 4.44 17.53"}, {"state": "Sn in the eighth atomic layer", "formula": "SnSi₁₀₇H₁₈", "forms_relaxed_by_dft": 1, "bonded_neighbours_Å": {"Sn68": "Si59 2.52, Si55 2.52, Si56 2.52, Si77 2.53"}, "loewdin_charges_e": {"Sn68": 0.16, "mean of all atoms": 0.04}, "gap_eV": {"r²SCAN+rVV10": 1.05, "HSE06-D3(BJ)": 1.46}, "band_edges_from_the_vacuum_eV": {"r²SCAN+rVV10": {"highest_filled": -4.89, "lowest_empty": -3.83}, "HSE06-D3(BJ)": {"highest_filled": -5.11, "lowest_empty": -3.65}}, "dipole_e_Å": 0.0, "positions_Å": "Si55 -0.13 2.14 14.64; Si56 3.98 2.14 14.64; Si59 1.92 5.70 14.64; Sn68 1.92 3.33 13.80; Si77 1.92 3.33 11.27"}]}, "run_times": ["r²SCAN+rVV10 relaxation in our DFT code, with the learned potential PET-MAD choosing the steps, 5 runs (126 atoms): 61 to 445 s each on 16 vCPUs (AMD EPYC, Intel Xeon).", "r²SCAN+rVV10 single point in our DFT code, with a search for lower electronic states, 5 runs (126 atoms): 83 to 302 s each on 16 vCPUs (AMD EPYC, Intel Xeon).", "rev-vdW-DF2 single point in our DFT code, with a search for lower electronic states, 5 runs (126 atoms): 86 to 392 s each on 16 vCPUs (AMD EPYC 9R45, Intel Xeon).", "RPBE single point in our DFT code, with a search for lower electronic states, 5 runs (126 atoms): 85 to 167 s each on 16 vCPUs (AMD EPYC, Intel Xeon).", "HSE06-D3(BJ) single point in our DFT code, with a search for lower electronic states, 5 runs (126 atoms): 460 to 1,104 s each on 16 vCPUs (AMD EPYC, Intel Xeon)."]}